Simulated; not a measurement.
{"formula": "Rb5SbO4Cl2", "space_group": "Amm2", "property": "relaxed structure and formation energy", "method": {"name": "r²SCAN+rVV10", "program": "dft"}, "notes": ["A learned potential took the relaxation's first steps, and DFT finished it. No distortion of lower symmetry was looked for, except any that an order of spins or orbitals brings, so the crystal may be unstable against one.", "The values with spin–orbit coupling rest on a further run, with no atom moved. All the others leave it out.", "The hull is built from a list of measured and predicted phases of these elements, in the same method. Most of those were relaxed by a learned potential and then loosely by DFT, which in a few left the potential's cell as it was.", "A label such as Rb1 counts that element's sites, in the structure's order.", "The formation energy is relative to bcc Rb, rhombohedral Sb, O₂ molecules and Cl₂ molecules.", "Our list of phases has no other structure of this formula, so none was compared.", "The gap in r²SCAN+rVV10 is typically 20 to 30% too narrow, by our tests."], "values": {"formation_energy_eV_per_atom": -1.874, "energy_above_hull_meV_per_atom": 48, "cohesive_energy_eV_per_atom": 3.62, "band_gap_eV": 3.53, "gap_is_direct": true, "least_direct_gap_eV": 3.53, "density_g_per_cm3": 3.69, "volume_Å3_per_atom": 25.63, "magnetic_order": "none", "formation_energy_with_spin_orbit_eV_per_atom": -1.871, "band_gap_with_spin_orbit_eV": 3.54, "least_direct_gap_with_spin_orbit_eV": 3.54, "dimensions_of_bonding": 3, "is_polar": true, "nearest_neighbours_Å": {"Sb–O": 1.89, "Rb–O": 2.8, "Rb–Cl": 3.13}, "neighbours": {"Rb1": "2 O at 2.86 Å and 4 Cl (2 at 3.13 and 2 at 3.33 Å)", "Rb2": "4 O (3 at 2.80 to 2.94 and 1 at 3.56 Å) and 2 Cl at 3.13 and 3.27 Å", "Sb": "4 O at 1.89 Å [SbO₄ tetrahedron]", "O1": "1 Sb at 1.89 Å and 5 Rb (1 at 2.86, 2 at 2.91 and 2 at 3.56 Å)", "O2": "1 Sb at 1.89 Å and 4 Rb (2 at 2.80 and 2 at 2.94 Å)", "Cl": "6 Rb (3 at 3.13, 2 at 3.27 and 1 at 3.33 Å)"}, "shortest_distances_of_other_pairs_Å": {"Rb–Rb": 3.62, "Rb–Sb": 3.8}, "lowest_mixture_of_other_formulas": [{"formula": "Rb3SbO4", "space_group": "Pnma", "share_of_atoms": 0.667, "formation_energy_eV_per_atom": -1.742, "structure_is_from": "Alexandria"}, {"formula": "RbCl", "space_group": "Pm-3m", "share_of_atoms": 0.333, "formation_energy_eV_per_atom": -2.282, "structure_is_from": "the Materials Project"}], "energy_above_that_mixture_meV_per_atom": 48}, "structure": {"cell": {"a": 8.717, "b": 10.41, "c": 6.778}, "sites": [["Rb", "2a", 0, 0, 0], ["Rb", "8f", 0.2922, 0.1786, 0.3806], ["Sb", "2b", 0.5, 0, 0.887], ["O", "4c", 0.326, 0, 0.0539], ["O", "4e", 0.5, 0.1453, 0.7187], ["Cl", "4d", 0, 0.1955, 0.6488]], "relaxed_in": "r²SCAN+rVV10", "before_relaxation": {"source": "a calculated one from the Alexandria database", "space_group": "Amm2", "cell": {"a": 8.817, "b": 10.858, "c": 6.996}, "sites": [["Rb", "2a", 0, 0, 0], ["Rb", "8f", 0.2917, 0.18, 0.4065], ["Sb", "2b", 0.5, 0, 0.9184], ["O", "4c", 0.327, 0, 0.0871], ["O", "4e", 0.5, 0.1432, 0.7571], ["Cl", "4d", 0, 0.2046, 0.6724]]}}, "notes_on_the_results": {"notes": ["The RbCl in the mixture lies 5 meV per atom below its usual form, which is in space group Fm-3m (COD 9009736).", "No moments survive from a start with parallel spins.", "The band gap is direct, at Γ."], "on_the_method": {"known_error": "On compounds with a large volume per atom in our tests, it missed measured formation enthalpies by 0.06 eV per atom and volumes by 1.7% on average. Its competing phases and elements may have used any of our builds. Put on one zero, their energies agreed within 0.13 meV per atom in nine of ten, but about one magnetic run in fifty ended in another state."}}, "run_times": {"relaxation_and_ground_state": ["The learned potential PET-MAD, first guess at the structure, which DFT may not use (12 atoms): 11 s on 4 vCPUs (AMD EPYC).", "r²SCAN+rVV10 single point, 3 runs (12 atoms): from 15 s (24 k-points) to 33 s (144 k-points) on 4 vCPUs (Intel Xeon), summing to 72 s.", "r²SCAN+rVV10 relaxation (12 atoms, 32 k-points, 5 steps): 26 s on 4 vCPUs (Intel Xeon).", "r²SCAN+rVV10 single point with band energies (12 atoms, 32 k-points, bands at 57 k-points): 13 s on 16 vCPUs (Intel Xeon).", "r²SCAN+rVV10 single point with band energies (12 atoms, 32 k-points, bands at 16 k-points): 20 s on 4 vCPUs (Intel Xeon).", "r²SCAN+rVV10+SOC single point with band energies (12 atoms, 24 k-points, bands at 12 k-points): 7 s on 16 vCPUs (AMD EPYC).", "Together these used 14 vCPU-minutes."]}}